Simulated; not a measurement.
{"material": "amorphous SiO₂/largely crystalline HfO₂ with an oxide layer of 75% V and 25% Sr", "family": "dipole layers between amorphous silica and largely crystalline hafnia", "design": {"dopant": "V", "codopant": "Sr", "share": 25}, "added_cations_1e14_per_cm2": {"Sr": 1.81, "V": 5.44}, "method": "Learned potentials made this structure. NEP89 quenched the two films, and PET-MAD relaxed them, and then, with every mass set to 25 u, melted the middle of the stack at 5000 K, held it at 3200 K for 4.5 ps, cooled it to 1400 K in 9 ps and then to 100 K, and relaxed it. r²SCAN at 500 eV (PAW, Γ point, dipole correction) then relaxed it for up to 12 steps, towards 0.12 eV/Å. Atoms tagged 0 stayed where the potentials put them, and those tagged 2 moved as one body. The undoped stacks' and crystalline oxides' values were calculated beforehand in the DFT code, with the same PAW files. A threshold shift is the vacuum step of a blank, which is the same stack with a layer of HfO₂, less this stack's.", "check_against_measurements": "This method missed its check: for six elements, differences between mean shifts were 0.32 V off, where 0.25 was allowed and predicting no change gives 0.44. That supports a large change's direction, and not its size. The other quantities are unchecked. Measured with Sr alone, in other stacks: the most negative of five caps of unknown dose (Kirsch et al., Applied Physics Letters, 2008), whose shifts were 0.25 to 0.6 V in size (Sivasubramani et al., VLSI Symposium 2007). No measured shift was compared for V.", "limits": "There is no silicon channel, gate metal or fixed charge, and the layer was put at the interface by hand. The potentials have no explicit long-range electrostatics. PET-MAD's energies favour large dipoles more than r²SCAN's do, so it probably exaggerates differences between layers. The slab's free faces can set its gap. The melt's height is fixed by an assumed volume for each oxide, which the added thickness mostly repeats.", "note": "This is one small glass. Its step scatters from glass to glass by 0.6 to 1.2 V, depending on the layer, so only the mean of many is a prediction. A state's shares are as the DFT code divides it among the atoms, and another division would give other shares.", "zero_of_the_shifts": "The blank only adds HfO₂ to HfO₂, which should shift nothing, yet its vacuum step lies 0.26 ± 0.05 V from that of the stack with no layer, for an unknown cause. So the zero of these shifts is unsure by about that much, and those from the blank were mostly more negative than the measured ones.", "threshold_shift_of_all_cells_V": {"mean": -0.378, "standard_error": 0.071, "cells": 126, "mean_from_the_stack_with_no_layer": -0.111}, "r2SCAN": {"vacuum_step_hafnia_less_silica_eV": -1.236, "slab_gap_eV": 1.593, "highest_filled_state_shares": {"O": 0.96, "Si": 0.01, "Hf": 0.0, "Sr": 0.01, "V": 0.02}, "lowest_empty_state_shares": {"O": 0.25, "Si": 0.0, "Hf": 0.01, "Sr": 0.0, "V": 0.73}, "threshold_shift_V": -0.059, "largest_force_left_eV_per_angstrom": 0.106, "dopants": {"Sr": {"effective_coordination_number": 4.74, "oxygen_bond_angstrom": 2.559, "share_of_its_oxygens_on_Si": 0.5, "share_of_its_oxygens_on_Hf": 0.3}, "V": {"effective_coordination_number": 3.53, "oxygen_bond_angstrom": 1.707, "share_of_its_oxygens_on_Si": 0.36, "share_of_its_oxygens_on_Hf": 0.32}}, "Si_O_Si_bridges": 42, "oxygens_on_one_Si": 12, "O_O_bonds": 0}, "structure_from_the_learned_potentials": {"cell_angstrom": [10.5, 10.5, 30.0], "elements": "O O Si O O O O Si O O O Si O O O Si O Si Si O O O O O O O Si O Si Si O O O Si O O Si O Si O Si O O O O Si O O Si O Si O O O O Si O O Si O O Si Si O O Si Si O Si Si O O O O Hf O O O O O O O O O Hf Hf O Hf Hf O O Hf O Hf O O O Hf O Hf Hf O O O O O O Hf Hf O O O Hf Hf O O Hf O Hf O O Hf O O O Hf O O O O Hf Hf O Hf O O O Hf O O O O Hf Hf Sr O V V O O V O O O O V V O V O O O O O O Sr O O O", "tags": "1000100110000110010010110010011010101111100110011111001110000100111100112212111222122212111221121121212122212211121212112222122111122211211121211111111111111111111111111", "positions_angstrom": [[6.284, 9.031, 10.01], [10.329, 9.98, 5.573], [3.38, 1.358, 6.276], [6.757, 5.049, 8.47], [0.896, 9.382, 9.974], [6.169, 8.656, 5.773], [4.841, 9.188, 7.955], [1.436, 7.0, 12.173], [1.638, 3.948, 15.271], [3.032, 5.545, 5.348], [8.821, 7.913, 5.649], [7.364, 7.682, 6.316], [7.902, 3.769, 6.501], [8.25, 7.199, 10.246], [2.882, 2.374, 10.335], [0.332, 0.782, 6.392], [10.494, 8.426, 7.681], [4.09, 2.12, 9.294], [10.331, 9.633, 8.771], [9.469, 2.91, 8.497], [9.205, 4.675, 10.55], [4.723, 3.605, 9.097], [5.404, 6.539, 12.338], [5.069, 0.871, 9.706], [10.488, 4.592, 6.793], [1.016, 7.548, 5.382], [10.163, 3.642, 9.767], [3.54, 8.05, 6.01], [9.413, 3.357, 6.937], [4.148, 5.933, 11.474], [9.876, 7.502, 15.524], [0.295, 0.471, 7.995], [0.238, 2.441, 10.677], [10.304, 8.426, 6.051], [2.697, 6.566, 11.281], [1.853, 0.997, 5.956], [2.053, 9.621, 11.079], [8.135, 6.024, 12.521], [1.674, 2.12, 11.363], [10.238, 9.582, 17.082], [4.578, 9.664, 16.521], [9.912, 2.078, 6.069], [6.963, 6.157, 6.013], [6.824, 8.908, 13.195], [0.895, 4.591, 9.268], [3.625, 4.202, 6.114], [1.872, 6.428, 7.514], [1.726, 8.601, 12.359], [7.669, 8.443, 9.394], [3.532, 9.398, 10.39], [5.713, 4.749, 9.636], [4.738, 9.242, 14.963], [3.558, 1.579, 7.883], [3.666, 2.724, 5.425], [6.384, 4.374, 13.628], [4.903, 9.746, 9.508], [1.819, 0.565, 11.779], [4.324, 0.111, 5.809], [2.386, 6.914, 6.03], [5.187, 4.408, 6.482], [7.48, 7.823, 7.916], [9.048, 6.165, 11.174], [4.714, 9.126, 6.354], [2.556, 3.998, 7.338], [0.016, 6.75, 11.48], [9.061, 8.567, 16.406], [6.632, 5.454, 12.42], [4.295, 3.025, 14.948], [6.7, 4.818, 6.859], [1.29, 4.928, 7.749], [4.678, 5.952, 9.94], [8.809, 9.619, 9.33], [6.426, 5.74, 24.588], [1.176, 8.494, 22.827], [3.004, 3.418, 19.416], [1.167, 5.766, 22.636], [10.331, 4.486, 17.198], [2.934, 7.173, 20.762], [1.543, 0.869, 16.127], [4.68, 8.496, 22.815], [4.678, 0.521, 22.63], [6.426, 0.49, 24.583], [3.09, 3.518, 17.262], [2.923, 5.742, 24.582], [9.928, 9.614, 23.125], [8.174, 1.777, 24.22], [2.864, 4.664, 21.031], [8.175, 7.026, 24.217], [1.154, 0.884, 20.588], [4.623, 2.196, 18.943], [2.903, 1.951, 20.841], [4.676, 1.779, 24.214], [4.674, 3.245, 22.825], [4.653, 0.815, 20.574], [7.99, 2.192, 18.977], [9.926, 8.179, 24.652], [1.87, 6.216, 16.525], [8.101, 0.803, 20.544], [6.424, 8.181, 24.639], [4.742, 6.15, 20.498], [4.675, 7.031, 24.209], [4.528, 0.857, 16.576], [6.423, 2.931, 24.649], [6.353, 1.962, 20.796], [1.172, 3.242, 22.824], [9.923, 5.737, 24.588], [8.182, 8.491, 22.827], [9.972, 8.769, 19.174], [9.921, 4.361, 23.117], [9.922, 2.929, 24.645], [6.707, 7.141, 20.294], [10.014, 4.594, 20.759], [8.229, 5.841, 20.508], [2.922, 4.362, 23.117], [10.005, 9.882, 20.968], [2.929, 8.181, 24.638], [2.988, 8.68, 19.233], [9.929, 0.489, 24.596], [9.707, 3.238, 18.95], [1.21, 7.637, 18.98], [2.923, 2.93, 24.644], [2.929, 9.614, 23.113], [8.181, 0.515, 22.639], [4.677, 5.766, 22.632], [9.767, 7.157, 20.447], [1.174, 1.778, 24.216], [2.93, 0.49, 24.581], [4.683, 4.71, 19.16], [6.389, 9.899, 20.978], [5.958, 9.094, 17.141], [6.346, 3.39, 19.289], [6.426, 4.362, 23.119], [8.172, 3.238, 22.825], [1.172, 7.028, 24.216], [9.88, 1.913, 20.583], [8.164, 9.906, 19.137], [8.173, 5.765, 22.635], [1.204, 6.129, 20.464], [6.481, 4.639, 20.99], [2.856, 9.899, 20.951], [1.171, 0.519, 22.635], [9.953, 4.322, 13.888], [6.432, 9.614, 23.114], [6.366, 8.804, 19.07], [8.461, 5.511, 15.7], [3.943, 4.49, 12.26], [4.508, 2.574, 16.654], [4.889, 3.41, 13.342], [1.516, 6.14, 13.548], [6.744, 7.012, 15.023], [1.525, 4.735, 17.013], [5.967, 3.267, 17.049], [6.509, 4.534, 11.041], [1.69, 3.102, 12.664], [8.079, 4.686, 18.858], [0.589, 0.787, 17.407], [6.556, 8.655, 14.739], [4.646, 7.523, 19.013], [1.06, 4.352, 13.773], [8.022, 9.434, 15.547], [4.67, 10.019, 19.114], [3.188, 9.074, 17.142], [9.829, 1.867, 17.26], [5.204, 2.067, 12.589], [1.23, 2.242, 18.849], [1.632, 8.433, 15.353], [1.646, 4.922, 18.862], [8.566, 7.824, 17.816], [1.158, 10.203, 18.942]]}, "structure_after_r2SCAN": {"cell_angstrom": [10.5, 10.5, 30.0], "elements": "O O Si O O O O Si O O O Si O O O Si O Si Si O O O O O O O Si O Si Si O O O Si O O Si O Si O Si O O O O Si O O Si O Si O O O O Si O O Si O O Si Si O O Si Si O Si Si O O O O Hf O O O O O O O O O Hf Hf O Hf Hf O O Hf O Hf O O O Hf O Hf Hf O O O O O O Hf Hf O O O Hf Hf O O Hf O Hf O O Hf O O O Hf O O O O Hf Hf O Hf O O O Hf O O O O Hf Hf Sr O V V O O V O O O O V V O V O O O O O O Sr O O O", "tags": "1000100110000110010010110010011010101111100110011111001110000100111100112212111222122212111221121121212122212211121212112222122111122211211121211111111111111111111111111", "positions_angstrom": [[6.284, 9.028, 10.008], [10.329, 9.98, 5.573], [3.38, 1.358, 6.276], [6.757, 5.049, 8.47], [0.899, 9.379, 9.966], [6.169, 8.656, 5.773], [4.841, 9.188, 7.955], [1.42, 6.993, 12.157], [1.646, 3.952, 15.273], [3.032, 5.545, 5.348], [8.821, 7.913, 5.649], [7.364, 7.682, 6.316], [7.902, 3.769, 6.501], [8.23, 7.186, 10.244], [2.877, 2.365, 10.317], [0.332, 0.782, 6.392], [10.494, 8.426, 7.681], [4.095, 2.118, 9.292], [10.331, 9.633, 8.771], [9.469, 2.91, 8.497], [9.206, 4.669, 10.572], [4.723, 3.605, 9.097], [5.358, 6.579, 12.3], [5.078, 0.871, 9.696], [10.488, 4.592, 6.793], [1.016, 7.548, 5.382], [10.16, 3.642, 9.773], [3.54, 8.05, 6.01], [9.413, 3.357, 6.937], [4.114, 5.942, 11.44], [9.905, 7.559, 15.467], [0.295, 0.471, 7.995], [0.245, 2.445, 10.681], [10.304, 8.426, 6.051], [2.65, 6.545, 11.228], [1.853, 0.997, 5.956], [2.059, 9.617, 11.068], [8.095, 6.035, 12.53], [1.68, 2.112, 11.36], [10.267, 9.641, 17.036], [4.604, 9.708, 16.526], [9.912, 2.078, 6.069], [6.963, 6.157, 6.013], [6.801, 8.944, 13.17], [0.888, 4.594, 9.265], [3.625, 4.202, 6.114], [1.872, 6.428, 7.514], [1.737, 8.589, 12.344], [7.669, 8.44, 9.395], [3.534, 9.397, 10.377], [5.7, 4.762, 9.626], [4.746, 9.282, 14.962], [3.558, 1.579, 7.883], [3.666, 2.724, 5.425], [6.313, 4.405, 13.609], [4.908, 9.746, 9.507], [1.826, 0.556, 11.776], [4.324, 0.111, 5.809], [2.386, 6.914, 6.03], [5.187, 4.408, 6.482], [7.48, 7.823, 7.916], [9.021, 6.16, 11.189], [4.714, 9.126, 6.354], [2.556, 3.998, 7.338], [-0.021, 6.767, 11.506], [9.099, 8.615, 16.367], [6.58, 5.489, 12.417], [4.284, 3.042, 14.967], [6.7, 4.818, 6.859], [1.29, 4.928, 7.749], [4.651, 5.96, 9.905], [8.811, 9.613, 9.331], [6.464, 5.824, 24.567], [1.214, 8.578, 22.806], [3.035, 3.488, 19.402], [1.205, 5.85, 22.615], [10.354, 4.551, 17.167], [2.973, 7.239, 20.744], [1.61, 0.894, 16.11], [4.717, 8.58, 22.794], [4.716, 0.605, 22.61], [6.464, 0.574, 24.562], [3.114, 3.574, 17.25], [2.961, 5.825, 24.561], [9.966, 9.698, 23.104], [8.212, 1.861, 24.199], [2.906, 4.743, 21.005], [8.212, 7.11, 24.196], [1.186, 0.953, 20.564], [4.646, 2.256, 18.906], [2.934, 2.027, 20.823], [4.714, 1.862, 24.193], [4.712, 3.328, 22.804], [4.679, 0.884, 20.548], [8.017, 2.224, 18.937], [9.963, 8.262, 24.631], [1.881, 6.261, 16.478], [8.131, 0.864, 20.52], [6.461, 8.265, 24.618], [4.784, 6.2, 20.481], [4.713, 7.115, 24.188], [4.568, 0.889, 16.574], [6.461, 3.015, 24.628], [6.382, 2.031, 20.768], [1.209, 3.326, 22.803], [9.96, 5.821, 24.567], [8.219, 8.575, 22.806], [10.008, 8.825, 19.148], [9.959, 4.444, 23.096], [9.96, 3.013, 24.624], [6.758, 7.199, 20.266], [10.049, 4.663, 20.736], [8.269, 5.893, 20.49], [2.96, 4.446, 23.096], [10.053, 9.95, 20.937], [2.967, 8.264, 24.618], [3.027, 8.732, 19.231], [9.967, 0.572, 24.576], [9.724, 3.286, 18.923], [1.248, 7.701, 18.97], [2.961, 3.014, 24.624], [2.966, 9.697, 23.093], [8.219, 0.599, 22.618], [4.714, 5.85, 22.611], [9.791, 7.22, 20.411], [1.212, 1.861, 24.196], [2.968, 0.573, 24.56], [4.723, 4.769, 19.138], [6.415, 9.97, 20.95], [5.991, 9.14, 17.127], [6.385, 3.447, 19.261], [6.463, 4.446, 23.098], [8.21, 3.321, 22.804], [1.21, 7.112, 24.195], [9.904, 1.982, 20.553], [8.197, 9.955, 19.124], [8.211, 5.849, 22.615], [1.237, 6.201, 20.447], [6.517, 4.705, 20.964], [2.886, 9.976, 20.924], [1.209, 0.603, 22.615], [9.982, 4.321, 13.849], [6.47, 9.697, 23.093], [6.399, 8.859, 19.065], [8.502, 5.554, 15.616], [3.934, 4.507, 12.238], [4.531, 2.615, 16.674], [4.835, 3.418, 13.347], [1.534, 6.124, 13.525], [6.727, 7.041, 14.988], [1.545, 4.785, 16.997], [5.996, 3.313, 17.031], [6.494, 4.584, 11.029], [1.74, 3.081, 12.667], [8.111, 4.728, 18.835], [0.635, 0.835, 17.377], [6.552, 8.687, 14.716], [4.69, 7.578, 19.008], [1.089, 4.335, 13.763], [8.029, 9.451, 15.509], [4.701, 10.08, 19.088], [3.22, 9.1, 17.138], [9.893, 1.933, 17.217], [5.154, 2.09, 12.569], [1.259, 2.305, 18.825], [1.676, 8.474, 15.333], [1.681, 4.997, 18.837], [8.624, 7.872, 17.779], [1.19, 10.27, 18.906]]}, "run_times": ["melt and quench of 2 cells with the learned potential PET-MAD, 64 runs (169 atoms): 2,301 to 7,429 s each on 4 vCPUs (AMD EPYC, Intel Xeon).", "r²SCAN relaxation, 128 runs (169 atoms): 111 to 795 s each on 16 vCPUs (AMD EPYC, Intel Xeon).", "HSE06 single point, 4 runs (169 atoms): 723 to 1,147 s each on 16 vCPUs (AMD EPYC, Intel Xeon)."]}